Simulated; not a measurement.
{"film": "amorphous In–Zn oxide (In:Zn = 1:5)", "defect": "an oxygen vacancy", "series": "Oxygen vacancies in amorphous In–Zn oxide (In:Zn = 1:5), from site to site", "method": "Plane-wave PAW DFT in our DFT code, at the one k-point (¼, ¼, ¼) and at the film's own fixed lattice. r²SCAN found the structures, with the middle of a smooth cutoff at 330 eV in the searches and then at 540 eV. HSE06, DD-PBE0 and HISS are single points at those structures, at 510 eV. DD-PBE0 has 1/ε∞ = 0.253 of exact exchange, by the film's calculated ε∞, and HISS is a double range-separated hybrid. An even number of electrons was relaxed without spin, and then tested for a lower magnetic state in r²SCAN, but in the hybrids only at saddles with a narrow gap. \"HSE06, relaxed\" is no single point, but has each structure converged again in HSE06. At each charge DFT relaxed starting structures about the site, and for a full shell that stayed there a learned potential proposed more. The lowest form at the site was taken, which needn't be the lowest in the cell. Where hops were searched, it then settled, step by step, into any lower minimum that it reaches with its electrons kept, either over less than 0.2 eV or, if that minimum is no hop away, by a way no higher than its lowest hop. Values are for the settled form unless they say otherwise. A vacancy lies at that O site of the perfect film which is left over when all O are matched to those by the least movement, so it can move while trapped electrons stay on some of the same metals. An ionised one often settles at another site, and its main level then includes that move. Annealing, which wasn't done, would let an ionised one find lower sites and the glass close up further about it, and so raise its levels. A formation energy has the Fermi level at the conduction edge, counts O from ½O₂ and H from ½H₂ at rest, and has Kumagai and Oba's correction for a charge's images. A level (q/q′) is the Fermi level at which those charges tie. Levels are counted from the same method's conduction edge in the perfect cell, with its atoms at rest, so a negative one is in the gap and a positive one in the band. That edge is at Γ, from a 2×2×2 mesh. Electrons that spread over more than a quarter of the atoms are the band's, and give no value. Atoms' shares and charges, lengths and harmonic wavenumbers are r²SCAN's. A free energy adds the ideal gas and three modes for each atom that comes or goes, and no other change in the film's vibrations or edges. To see whether the glass itself had relaxed, each full shell's form was undone, with any missing O put back in the best of up to 25 holes. A form one hop away wasn't, and may include such a gain. It's the end of one of the lowest few hops, and others may end lower. In, Ga and Zn count as bonded to O within 2.65, 2.35 and 2.5 Å, and to H within 2.45, 2.2 and 2.25. A bond to O is broken or made if it passes that by 0.15 Å on both sides. Coordinates are in Å from the O, the vacant site, the H or the middle of two H.", "film's_making": "The film is modelled by 6 cubic, periodic and stoichiometric cells of 150 atoms, with no surface and no hydrogen of their own. A learned potential cooled each from a melt, at 30 K/ps from 1,900 to 700 K, at no pressure. Most compositions were cooled more slowly, but those like this one then tend to crystallise. 2 more of this film's cells were dropped for beginning to crystallise. r²SCAN relaxed the cells to zero pressure, though a cube keeps a shear stress of about 1 GPa, and aged them: it put a vacancy (neutral, and +2) or a proton at each O, or a hydride beside each metal atom, relaxed, undid that and relaxed again, and kept any form that was over 0.04 eV lower with no O–O or metal–metal bond. A wider search can still find lower ones. A sputtered or ALD film isn't made so, and its structure may differ.", "known_errors": "At 34 sites r²SCAN's search was repeated with twice the effort and another seed. Of their 60 forms, 49 kept their energy within 0.05 eV. Seven came out lower, by up to 0.4 eV (about 30% of r²SCAN's gap), and four higher, by up to 0.75. Forms in five compositions were relaxed again in cells eight times as large, in r²SCAN at the lower cutoff and with no new search. Some bare vacancies then gave their electrons to the band, and fell by 0.4 to 1.5 eV (30% of r²SCAN's gap or more), so the small cell can hold forms that a film wouldn't. They were all three neutral ones whose filled level lay within 0.3 eV of the conduction edge, three of 13 from there to 0.7, and seven of nine at +1 within 0.6, but none of 13 deeper forms. With electrons kept at the defect, 39 levels moved by 0.05 eV (root mean square; 4% of that gap), and 81 formation energies by 0.06, but 20 others, in which more than five atoms move over 0.5 Å, by 0.18 (15%). At the same structures, 16 r²SCAN levels differed in VASP by 0.04 eV, and 40 formation energies by 0.07 (root mean squares; 3 and 5% of the gap). From each method's conduction edge, 29 levels lay on average 0.57 eV higher in r²SCAN than in the RPA with G₀W₀'s edge, and 0.40 higher in HSE06 (19 and 14% of G₀W₀'s gap). DD-PBE0's and HISS's differed from the RPA's by 2 and 5% of it (root mean squares), though their gaps are 17% wider. Where the ionised vacancy barely stays at its site, how far it settles depends on the search. ", "lab_check": "We found no measured thermodynamic level or formation energy of this defect in an amorphous film, so those and their trends with composition are unchecked. In crystalline ZnO, each method makes the vacancy deep, with no stable +1 charge, as is observed. Its filled level's depth there was 32% (1.0 eV) less than its absorption peak's energy in HSE06, which misses our bar of 0.8 eV, and 9 to 11% less in DD-PBE0 and HISS. With no bar set, 53 neutral vacancies' filled levels in amorphous InGaZnO₄ were compared with the mean optical depths of states in two sorts of transistor, which were put down to vacancies only by comparison with DFT. On average HSE06's were 17 and 31% too shallow, DD-PBE0's 36 and 13% too deep, and HISS's within 15%. HSE06's gap of amorphous InGaZnO₄ is 21% under measured ones, and DD-PBE0's and HISS's are 8 to 9% over.", "cell": {"atoms": "In12 Zn60 O78", "side_Å": 12.24, "film's_density_g/cm³": 5.92}, "site": "cell 3, site 128 (In2Zn2), an O that was chosen at random, apart from its cell's others", "that_O_in_the_perfect_film": {"its_metals_(and_how_many_O_each_has)": "Zn at 1.98 Å (4 O), Zn at 2.01 Å (4 O), In at 2.16 Å (5 O), In at 2.23 Å (5 O)", "Bader_charge_e": -1.28, "electron's_potential_energy_over_the_mean_at_O_eV": -0.19, "atoms_within_3.5_Å_xyz": "O 0.00 0.00 0.00; Zn 0.26 -1.38 1.40; Zn 0.69 1.82 0.50; In -2.09 0.45 -0.29; In 1.75 -0.20 -1.36; O 2.22 1.74 -0.73; O -2.11 1.38 1.57; O 0.78 -1.79 -2.35; O -0.08 2.14 -2.19; O 1.07 1.58 2.40; O 2.79 -1.29 0.18; O -1.54 -1.74 2.13; O -2.16 -0.12 -2.32; O 0.46 -3.20 0.60; Zn -0.10 -3.15 -1.26"}, "cell's_gap_eV": {"r²SCAN": 0.87, "HSE06": 1.99, "DD-PBE0": 2.71, "HISS": 2.87, "HSE06, relaxed": 2.01}, "calculated_static_permittivity_in_the_correction": 12.1, "charges": [{"charge": "+2", "starting_structures": "28, of which 1 went to another place or bonding", "film's_change": {"furthest_move": "O by 1.02 Å", "move_over_0.5_Å": "2 O, 3 Zn and 1 In", "bonds_broken": "1 In–O and 4 Zn–O", "bonds_made": "2 In–O and 3 Zn–O"}, "atoms_within_3.5_Å_xyz": "Zn 0.61 1.93 0.14; O -0.68 1.87 -1.41; In -2.29 0.73 -0.41; O 1.18 1.29 1.85; Zn 0.26 -1.84 1.79; O -2.01 1.34 1.54; O 0.86 -1.64 -2.21; In 2.43 -0.29 -1.55; O 2.17 1.73 -1.00; O 2.81 -1.24 0.31; O -1.58 -1.74 2.17; O -2.23 -0.24 -2.30; Zn 2.62 -0.20 2.01; O 0.51 -3.27 0.59; Zn -0.06 -3.11 -1.28; Zn -0.43 1.96 2.76", "formation_energy_eV": {"r²SCAN": 3.5, "HSE06": 3.72, "DD-PBE0": 4.37, "HISS": 4.73, "HSE06, relaxed": 3.74}, "of_which_the_images'_correction_in_r²SCAN_eV": 0.44, "a_lower_form_one_hop_away": {"hop": "the vacancy moves", "barrier_in_r²SCAN_eV": 0.52, "formation_energy_eV": {"r²SCAN": 2.66, "HSE06": 2.95, "DD-PBE0": 3.6, "HISS": 4.06, "HSE06, relaxed": 2.97}, "notes": ["This site's list of hops leaves it out, as its search keeps only one for each place and each highest saddle.", "As an exception, this one was undone too, in r²SCAN at the lower cutoff, which showed no gain of the film's own of over 0.05 eV."]}}, {"charge": "+1", "starting_structures": "5, of which 1 gave electrons to the conduction band", "trapped_electrons": {"of_the_highest_filled_level": "In with 4 O has 14% (and gains 0.32 e), Zn with 4 O has 7% (and gains 0.11 e)", "closest_of_those_metals": "In–Zn at 3.14 Å, against 3.20 in the perfect film"}, "film's_change": {"furthest_move": "Zn by 0.94 Å", "move_over_0.5_Å": "3 Zn, 1 In and 1 O", "bonds_broken": "4 Zn–O", "bonds_made": "1 In–O and 3 Zn–O"}, "trapped_electrons'_Kohn–Sham_level_eV": {"r²SCAN": 0.05, "HSE06": -0.31, "DD-PBE0": -0.93, "HISS": -0.63, "HSE06, relaxed": -0.55}, "formation_energy_eV": {"r²SCAN": 3.75, "HSE06": 3.78, "DD-PBE0": 4.14, "HISS": 4.52, "HSE06, relaxed": 3.79}, "of_which_the_images'_correction_in_r²SCAN_eV": 0.13}, {"charge": "0", "starting_structures": "35, of which 5 gave electrons to the conduction band", "trapped_electrons": {"of_the_highest_filled_level": "In with 3 O has 19% (and gains 0.75 e), Zn with 3 O has 12% (and gains 0.28 e), Zn with 4 O has 5% (and gains 0.10 e)", "closest_of_those_metals": "In–Zn at 2.77 Å, against 3.43 in the perfect film"}, "film's_change": {"furthest_move": "Zn by 0.91 Å", "move_over_0.5_Å": "3 Zn, 2 In and 1 O", "bonds_broken": "1 In–O and 4 Zn–O", "bonds_made": "1 In–O and 3 Zn–O"}, "atoms_within_3.5_Å_xyz": "In -1.70 -0.01 -0.12; Zn 0.57 1.83 0.03; Zn 0.06 -1.48 1.44; O 1.15 1.36 1.85; In 2.40 -0.35 -1.54; O -2.08 1.28 1.59; O 2.28 1.62 -0.87; O 0.87 -1.70 -2.27; O -0.07 2.17 -2.04; O -2.09 -0.12 -2.24; O 2.85 -1.26 0.33; Zn 2.51 -0.19 2.00; O 0.45 -3.23 0.63; O -1.67 -1.83 2.24; Zn -0.08 -3.11 -1.26; Zn -0.50 1.92 2.70", "trapped_electrons'_Kohn–Sham_level_eV": {"r²SCAN": -0.29, "HSE06": -0.88, "DD-PBE0": -1.55, "HISS": -1.35, "HSE06, relaxed": -0.95}, "formation_energy_eV": {"r²SCAN": 3.91, "HSE06": 3.62, "DD-PBE0": 3.65, "HISS": 4.01, "HSE06, relaxed": 3.61}, "a_lower_form_one_hop_away": {"hop": "the vacancy moves", "barrier_in_r²SCAN_eV": 1.81, "formation_energy_eV": {"r²SCAN": 3.58, "HSE06": 3.41, "DD-PBE0": 3.43, "HISS": 3.89, "HSE06, relaxed": 3.4}}}], "level_(+2/0)_from_the_conduction_edge_eV": {"r²SCAN": 0.21, "HSE06": -0.05, "DD-PBE0": -0.36, "HISS": -0.36, "HSE06, relaxed": -0.06}, "that_level_with_the_lower_forms_one_hop_away_eV": {"r²SCAN": 0.46, "HSE06": 0.23, "DD-PBE0": -0.09, "HISS": -0.08, "HSE06, relaxed": 0.21}, "stable_charge_at_the_conduction_edge,_before_any_hop": {"r²SCAN": "+2", "HSE06": "0", "DD-PBE0": "0", "HISS": "0", "HSE06, relaxed": "0"}, "those_methods_agree_on_it": false, "levels_with_every_charge_at_the_chosen_site_eV": {"(+2/+1)": {"r²SCAN": 0.25, "HSE06": 0.06, "DD-PBE0": -0.24, "HISS": -0.21, "HSE06, relaxed": 0.04}, "(+1/0)": {"r²SCAN": 0.16, "HSE06": -0.16, "DD-PBE0": -0.49, "HISS": -0.51, "HSE06, relaxed": -0.17}}, "correlation_energy_U_there,_the_second_electron's_level_less_the_first's_eV": {"r²SCAN": -0.09, "HSE06": -0.23, "DD-PBE0": -0.25, "HISS": -0.3, "HSE06, relaxed": -0.22}, "notes": ["At charge +1, in r²SCAN, HSE06 and relaxed HSE06, the highest filled level lies over the conduction edge or within 0.6 eV of it, so in a larger cell the band may take its electrons.", "At charge 0, in r²SCAN, the highest filled level lies over the conduction edge or within 0.3 eV of it, so in a larger cell the band may take its electrons.", "In HSE06 and relaxed HSE06, the other charge is the stable one after that hop."], "note_on_the_runs": "A run of rough relaxations has up to four, with the time of all and the steps of the longest.", "run_times": ["rough r²SCAN relaxations of a search, in our DFT code, 51 runs (149 to 150 atoms): 36 to 963 s each on 4 vCPUs (AMD EPYC, Intel Xeon).", "relaxations with a learned potential, and not DFT, 2 runs (149 atoms): 4 to 6 s each on one shared H100.", "r²SCAN relaxation and single point, in our DFT code, 5 runs (149 to 150 atoms): 147 to 221 s each on 8 vCPUs (AMD EPYC, Intel Xeon).", "single points in HSE06, DD-PBE0, HISS, with the search for lower states, in our DFT code, 5 runs (149 to 150 atoms): 37 to 136 s each on one H100.", "HSE06 relaxation and single point, in our DFT code, 5 runs (149 to 150 atoms): 21 to 49 s each on one H100.", "the molecule O₂ in each method, in our DFT code (2 atoms): 44 s on one H200.", "r²SCAN force constants by finite differences, in our DFT code (150 atoms): 178 s on 8 vCPUs (Intel Xeon).", "r²SCAN saddle search and single point, in our DFT code (149 atoms): 167 s on 8 vCPUs (AMD EPYC).", "single points in r²SCAN, HSE06, DD-PBE0, HISS, with the search for lower states, in our DFT code (150 atoms): 119 s on one H100.", "single points in HSE06, with the search for lower states, in our DFT code (150 atoms): 34 s on one H100."]}